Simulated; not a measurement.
{"material": "amorphous Hf₅₇La₄₃ oxynitride with 28% N", "nominal_atomic_percent": {"Hf": 22.22, "La": 16.76, "N": 17.09, "O": 43.94}, "how_its_cells_were_made": "The learned potential PET-MAD-S 1.6 cooled 6 melts of about 100 atoms (starting temperature 4300 to 4500 K) at 95 to 99 K/ps, with its pressure corrected to DFT's, to 45% of their starting temperature, and then to 300 K in a few ps. VASP, in r²SCAN+rVV10 without spin, then relaxed each glass's atoms and volume at 0 K. Springs kept the hot anions from pairing. So fast a quench leaves more disorder than a real glass has, and the composition may really crystallise or unmix.", "cell": "Number 2 of 6. One cell's values scatter about the glass's.", "atoms_in_the_cell": {"Hf": 22, "La": 17, "N": 17, "O": 44}, "structure": {"method": "A learned potential's quench, last relaxed in r²SCAN+rVV10 by our DFT code.", "cubic_cell_side_angstrom": 11.392, "positions_angstrom": {"Hf": [[2.1, 2.45, 7.76], [9.45, 8.91, 8.47], [1.64, 0.68, 4.5], [7.23, 5.7, 8.03], [4.01, 3.23, 4.88], [7.49, 11.29, 7.77], [4.04, 11.09, 5.96], [10.79, 8.94, 2.94], [9.67, 0.62, 3.0], [5.01, 7.01, 4.55], [2.38, 5.73, 5.7], [2.74, 3.23, 2.13], [6.56, 8.22, 10.39], [0.84, 8.54, 11.06], [6.41, 11.26, 10.67], [6.0, 8.73, 7.17], [0.72, 0.53, 0.93], [9.97, 10.57, 5.68], [6.96, 10.86, 4.62], [8.3, 5.57, 2.46], [9.32, 10.6, 11.22], [3.55, 2.95, 10.55]], "La": [[3.27, 10.62, 9.51], [7.27, 8.64, 2.34], [11.1, 5.1, 7.73], [3.71, 10.19, 2.14], [2.99, 6.11, 9.46], [10.74, 0.95, 8.48], [8.09, 2.88, 10.21], [9.34, 6.41, 10.88], [0.3, 3.85, 11.36], [5.32, 2.65, 7.74], [2.53, 6.53, 2.06], [6.35, 1.86, 2.03], [11.14, 3.79, 3.73], [9.1, 7.18, 5.32], [1.38, 8.7, 6.94], [5.75, 5.18, 0.29], [8.12, 3.06, 5.66]], "N": [[8.83, 10.19, 3.96], [10.32, 8.77, 10.47], [8.89, 10.89, 9.25], [8.09, 9.5, 6.74], [2.16, 2.08, 0.6], [9.5, 7.46, 2.87], [10.43, 10.59, 1.65], [6.03, 9.87, 9.11], [3.74, 5.26, 4.11], [7.85, 7.51, 8.95], [3.32, 1.61, 6.18], [10.91, 0.71, 4.6], [6.03, 0.35, 6.29], [7.44, 9.68, 0.17], [5.88, 6.74, 6.77], [7.45, 6.83, 0.79], [1.9, 3.76, 9.47]], "O": [[1.75, 6.36, 7.54], [6.09, 10.84, 2.84], [7.92, 1.39, 3.83], [1.95, 2.69, 3.99], [8.95, 0.88, 6.7], [7.42, 3.54, 7.89], [4.46, 7.89, 2.75], [0.27, 2.85, 7.08], [4.4, 2.56, 2.99], [3.78, 1.6, 9.13], [3.43, 4.6, 0.75], [10.51, 7.49, 7.48], [4.65, 4.4, 9.46], [5.74, 9.12, 5.1], [11.04, 8.89, 4.96], [1.59, 11.29, 2.68], [7.94, 0.93, 0.37], [5.53, 2.65, 11.34], [3.07, 7.56, 5.37], [3.73, 11.33, 4.05], [7.41, 5.05, 10.03], [4.8, 7.28, 10.68], [1.21, 4.6, 2.19], [4.01, 9.55, 7.34], [9.05, 4.7, 4.18], [5.87, 3.31, 5.46], [3.16, 4.12, 6.66], [6.91, 6.66, 3.83], [8.8, 5.42, 6.85], [10.87, 10.16, 7.48], [0.48, 5.48, 5.23], [1.55, 0.61, 8.42], [9.78, 4.88, 1.26], [1.07, 8.35, 1.86], [10.76, 0.95, 10.83], [10.09, 4.18, 9.7], [1.76, 10.38, 0.05], [7.07, 4.08, 1.94], [1.96, 8.58, 9.4], [1.93, 10.63, 5.8], [10.87, 2.0, 2.02], [1.15, 6.5, 11.14], [6.71, 1.25, 9.14], [4.65, 11.08, 0.14]]}}, "density": {"method": "The volume that VASP's r²SCAN+rVV10 gave after the learned potential's quench.", "known_error": "It was 4% from the measured density (root mean square) in 45 oxide glasses and dense films.", "g_per_cm3": 8.12}, "thermal_conductivity": {"method": "Calculated by the harmonic theory of Allen and Feldman, in r²SCAN+rVV10 without spin, by our plane-wave PAW DFT code. That relaxed the cell's atoms again at its volume, to 0.003 eV/Å, and found its force constants by perturbation theory, at 500 eV and Γ. They were interpolated to 4×4×4 wavevectors, with the long-ranged forces of the Born charges. A mode's diffusivity sums its couplings to the others by the heat flux, and we gave that sum's delta function a Gaussian's standard deviation of 0.94 meV, which is four spacings of the lower half of the modes. The modes have Bose–Einstein statistics, and the structure is frozen at every temperature. Anharmonicity, the long free paths of sound waves, any electrons' heat and a film's interfaces are left out.", "known_error": "It usually reads low, and it failed its check on films. For about 55 bulk oxide glasses at room temperature, it gave a median 0.8 of the measured value, and 0.65 to 1.1 for eight in ten. About a quarter of those were measured as diffusivities, which we multiplied by our own heat capacities. For 19 oxide and nitride films the median was 0.8 too, but that range was 0.5 to 1.6, and it predicted the changes between one laboratory's films no better than assuming none. In–Zn and In–Ga–Zn oxides read 0.45 to 0.75, and no oxide of Hf or Zr could be checked. Other temperatures are nearly unchecked, and the cold values can be much lower still, as Si₃N₄'s was at 100 K.", "cautions": ["Some of these results are doubtful; see the notes after them."], "at_300_k_w_per_m_k": 0.748, "along_x_y_and_z_at_300_k_w_per_m_k": [0.748, 0.72, 0.776], "by_temperature_w_per_m_k": {"100 K": 0.413, "150 K": 0.545, "200 K": 0.639, "250 K": 0.704, "300 K": 0.748, "400 K": 0.801, "500 K": 0.83, "600 K": 0.847}, "notes_on_the_results": {"cautions": ["In this cell, some interpolated modes away from Γ are imaginary, and are left out."]}}, "dielectric_response": {"method": "Perturbation theory in r²SCAN+rVV10 by our DFT code, on a shifted 2×2×2 mesh, with the ions' part from the harmonic modes at Γ. One soft mode can dominate that part in a cell.", "known_error": "These weren't themselves checked against measurements. In 356 oxide cells both constants were a median 2% above those of a method in VASP, whose static constant erred by about 25% against measured oxides. That one was 1.6 to 1.8 times too high for five of nine films with much La or Zr, and only 0.4 to 0.6 of the four highest measured constants, those of Nb₂O₅, SrTa₂O₆, LaLuO₃ and a bismuth borate.", "electronic_dielectric_constant": 5.13, "static_dielectric_constant": 34.0, "mean_born_charges_e": {"Hf": 4.6, "La": 4.29, "N": -3.24, "O": -2.71}}, "run_times": ["r²SCAN+rVV10 relaxation, perturbation theory with a field and Allen–Feldman sums in our DFT code (100 atoms): 911 s on 16 vCPUs (AMD EPYC)."]}